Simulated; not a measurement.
{"series": "Ta((CH3)3CN)(N(CH3)2)2*, on the clean faces of conductors", "what_changes": "the face", "about": "These values are gathered from the members' own records, and the series may have further members that aren't given here. A pair of members is compared in the methods that have both. The methods disagree on it if two put it in opposite orders, each by more than any stated margin, and it's otherwise too close to tell if one is within that margin. Signs are counted likewise. A percentage is null where the mean size is within the margin. Agreement between methods doesn't show that they're right.", "quantities": [{"quantity": "the energy of Ta(solid) + 8 CH4(g) + 3 NH3(g) → Ta((CH3)3CN)(N(CH3)2)2* + 10 H2(g), in eV", "methods_and_checks": ["Plane-wave PAW DFT. rev-vdW-DF2 made the structures and vibrations, from starts that learned potentials proposed, and r²SCAN+rVV10, optB88-vdW and RPBE are single points on those structures. optB88-vdW is close kin to rev-vdW-DF2, so their agreement shows little, and RPBE has no dispersion, so it binds large fragments too weakly. A star marks what is adsorbed. Each fragment is alone in its cell on a clean face, where a film that grows is crowded and rough. Energies are electronic, with no zero-point energy unless they say so. Against 9 binding energies of H, O and small molecules on Ru, Rh and Ir, derived from measurements, the mean absolute error was 0.33 eV (29% of the mean size) in rev-vdW-DF2, 0.49 (43%) in r²SCAN+rVV10, 0.33 (29%) in optB88-vdW and 0.29 (25%) in RPBE. In rev-vdW-DF2, all of them were too strong. RPBE's error is mostly that of NH₃ and two alkanes, which it binds too weakly or not at all. In rev-vdW-DF2, 7 differences between them of over 0.2 eV (0.61 on average) were 25% off, and 100% had the right sign. So rev-vdW-DF2 missed our pass mark (0.2 eV and 25%, with differences under 50% off and 85% right in sign). Trends between faces are barely tested. No measured case had a halogen, a precursor or a large ligand, or was on Mo or a compound. In all 26 whole reactions that were checked against tabulated enthalpies (of metal halides, carbonyls and RuO₄), all four methods put the way from the gaseous precursor to the film too far uphill, by a mean 1.6 to 1.9 eV a molecule (47% to 57% of the mean size). Their spread doesn't show this error, and how it's shared among the steps is unknown."], "members": [{"member": "Al₃Ta(110)", "rev-vdW-DF2": 3.9, "r²SCAN+rVV10": 4.61, "optB88-vdW": 3.53, "RPBE": 7.5}, {"member": "ε-TaN(10-11)", "rev-vdW-DF2": 1.71, "r²SCAN+rVV10": 2.07, "optB88-vdW": 1.2, "RPBE": 5.9}], "agreement": {"margin": 0.05, "all methods but RPBE": {"on_each_member's_sign": {"agree": 2, "disagree": 0}, "on_each_pair's_order": {"agree": 1, "disagree": 0}}, "all methods": {"on_each_member's_sign": {"agree": 2, "disagree": 0}, "on_each_pair's_order": {"agree": 1, "disagree": 0}}, "r²SCAN+rVV10 against rev-vdW-DF2": {"on_each_member's_sign": {"agree": 2, "disagree": 0}, "on_each_pair's_order": {"agree": 1, "disagree": 0}, "mean_difference": 0.535, "mean_absolute_difference_as_percent_of_the_mean_size": 19.1, "mean_absolute_difference_in_changes_between_members_as_percent_of_their_mean_size": 16.0}, "optB88-vdW against rev-vdW-DF2": {"on_each_member's_sign": {"agree": 2, "disagree": 0}, "on_each_pair's_order": {"agree": 1, "disagree": 0}, "mean_difference": -0.44, "mean_absolute_difference_as_percent_of_the_mean_size": 15.7, "mean_absolute_difference_in_changes_between_members_as_percent_of_their_mean_size": 6.4}, "RPBE against rev-vdW-DF2": {"on_each_member's_sign": {"agree": 2, "disagree": 0}, "on_each_pair's_order": {"agree": 1, "disagree": 0}, "mean_difference": 3.9, "mean_absolute_difference_as_percent_of_the_mean_size": 138.9, "mean_absolute_difference_in_changes_between_members_as_percent_of_their_mean_size": 26.9}}}]}